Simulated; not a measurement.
{"formula": "NiMn2SnO6", "space_group": "P1", "property": "band gap", "method": {"name": "HSE06, without phonons or spin–orbit coupling, but for the values that name the coupling", "program": "dft", "known_error": "In our tests on 44 magnetic insulators of 3d metals, HSE06 missed the measured gap, mostly an edge of absorption, by 0.7 eV on average, and was usually too wide."}, "notes": ["HSE06's band edges were sought on its k-mesh, at points where the ground state's bands lie at or near their edges, and where its own levels pointed to a narrower gap. So a place that symmetry doesn't fix is usually taken from those bands, and is only rough.", "HSE06 can hold up moments and open a false gap in a compound that is really a metal, as many with one d electron or a mixed valence are.", "That is with the moments along c, and is only an estimate, since a magnet's band edges may be other states in the two methods.", "Coordinates of k are in the reciprocal axes of the conventional cell.", "The remaining notes are on the crystal's structure and ground state.", "r²SCAN+U can choose the wrong magnetic order, or give one to a crystal that really has none."], "structure": {"cell": {"a": 5.125, "b": 5.17, "c": 5.452, "alpha": 64.54, "beta": 62.16, "gamma": 60.52}, "sites": [["Ni", "1a", 0, 0, 0], ["Mn", "1a", 0.2953, 0.2949, 0.1045], ["Mn", "1a", 0.7938, 0.7975, 0.6083], ["Sn", "1a", 0.4953, 0.5005, 0.4967], ["O", "1a", 0.0957, 0.3987, 0.8289], ["O", "1a", 0.176, 0.8916, 0.3312], ["O", "1a", 0.4187, 0.7098, 0.7952], ["O", "1a", 0.5737, 0.2081, 0.2957], ["O", "1a", 0.6876, 0.0957, 0.8051], ["O", "1a", 0.9026, 0.5869, 0.3128]], "relaxed_in": "r²SCAN+U (U = 2.4 eV on Ni and 1.7 eV on Mn)", "starting_structure": "a calculated one from the Alexandria database"}, "values": {"band_gap_eV": 1.82, "gap_type": "direct", "valence_top_at": "near k = (0.7, 0.36, 0.36)", "conduction_bottom_at": "near k = (0.7, 0.36, 0.36)", "least_direct_gap_eV": 1.82, "band_gap_with_spin_orbit_eV": 1.82, "sizes_of_the_largest_moments_within_atomic_spheres_μB": {"Mn": 3.39, "Ni": 1.7}}, "ground_state": {"method": "r²SCAN+U", "program": "dft", "energy_above_hull_meV_per_atom": 69, "band_gap_eV": 0.43, "band_gap_with_spin_orbit_eV": 0.44, "magnetic_order": "ferrimagnetic"}, "notes_on_the_results": {"notes": ["Both edges belong to the majority spin.", "Spin–orbit coupling doesn't change the gap in r²SCAN+U on this structure, and so is taken not to change HSE06's."]}, "run_times": {"this_property": ["HSE06 single point with band energies (10 atoms, 4×4×4 k-mesh, bands at 3 k-points, spin-polarised): 52 s on 16 vCPUs (AMD EPYC)."]}}